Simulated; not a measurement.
{"formula": "Pd4Cu2Ga", "space_group": "P1", "property": "electric field gradients and quadrupole couplings", "method": {"name": "r²SCAN", "program": "our DFT code", "known_error": "In our tests on 74 crystals, 83 quadrupole couplings of various elements lay typically 10% from the measured ones, and within 25% four times in five, though small ones can be far off."}, "notes": ["The gradients are for atoms at rest. Vzz is the tensor's principal value of largest size. A coupling is the size of eQVzz/h, for the isotope's tabulated quadrupole moment Q (Stone, IAEA, INDC(NDS)-0833, 2021). A site's number counts its element's sites in the structure's order."], "caution": "Some of these results are doubtful; see the notes after them.", "structure": {"cell": {"a": 5.343, "b": 6.279, "c": 6.608, "alpha": 113.15, "beta": 94.84, "gamma": 103.51}, "sites": [["Pd", "1a", 0, 0, 0], ["Pd", "1a", 0.0437, 0.314, 0.4454], ["Pd", "1a", 0.204, 0.8442, 0.2882], ["Pd", "1a", 0.2647, 0.1428, 0.7217], ["Pd", "1a", 0.3789, 0.4429, 0.1726], ["Pd", "1a", 0.5049, 0.0036, 0.0166], ["Pd", "1a", 0.6399, 0.57, 0.8467], ["Pd", "1a", 0.7632, 0.1358, 0.7072], ["Cu", "1a", 0.4102, 0.7288, 0.586], ["Cu", "1a", 0.7212, 0.8565, 0.2857], ["Cu", "1a", 0.8574, 0.4272, 0.1389], ["Cu", "1a", 0.8943, 0.7126, 0.557], ["Ga", "1a", 0.1429, 0.5746, 0.8702], ["Ga", "1a", 0.534, 0.2705, 0.433]], "relaxed_in": "r²SCAN", "starting_structure": "a calculated one from the Alexandria database"}, "values": {"sites": {"Pd1": {"Vzz_1e21_V_per_m2": 1.44, "asymmetry": 0.35, "isotope": "105Pd", "quadrupole_coupling_size_MHz": 23.0, "highest_NQR_line_MHz": 6.73}, "Pd2": {"Vzz_1e21_V_per_m2": -6.03, "asymmetry": 0.4, "isotope": "105Pd", "quadrupole_coupling_size_MHz": 96.3, "highest_NQR_line_MHz": 28.0}, "Pd3": {"Vzz_1e21_V_per_m2": 3.34, "asymmetry": 0.48, "isotope": "105Pd", "quadrupole_coupling_size_MHz": 53.4, "highest_NQR_line_MHz": 15.4}, "Pd4": {"Vzz_1e21_V_per_m2": -1.85, "asymmetry": 0.83, "isotope": "105Pd", "quadrupole_coupling_size_MHz": 29.6, "highest_NQR_line_MHz": 8.06}, "Pd5": {"Vzz_1e21_V_per_m2": 5.13, "asymmetry": 0.81, "isotope": "105Pd", "quadrupole_coupling_size_MHz": 81.9, "highest_NQR_line_MHz": 22.4}, "Pd6": {"Vzz_1e21_V_per_m2": 4.14, "asymmetry": 0.54, "isotope": "105Pd", "quadrupole_coupling_size_MHz": 66.1, "highest_NQR_line_MHz": 18.9}, "Pd7": {"Vzz_1e21_V_per_m2": -6.87, "asymmetry": 0.28, "isotope": "105Pd", "quadrupole_coupling_size_MHz": 110, "highest_NQR_line_MHz": 32.4}, "Pd8": {"Vzz_1e21_V_per_m2": -3.83, "asymmetry": 0.77, "isotope": "105Pd", "quadrupole_coupling_size_MHz": 61.2, "highest_NQR_line_MHz": 16.8}, "Cu1": {"Vzz_1e21_V_per_m2": 1.86, "asymmetry": 0.88, "Vzz_axis": "at 53° to its shortest bond (to Pd)", "isotope": "63Cu", "quadrupole_coupling_size_MHz": 9.88, "highest_NQR_line_MHz": 5.54}, "Cu2": {"Vzz_1e21_V_per_m2": 0.83, "asymmetry": 0.63, "Vzz_axis": "towards a neighbouring Cu", "isotope": "63Cu", "quadrupole_coupling_size_MHz": 4.41, "highest_NQR_line_MHz": 2.35}, "Cu3": {"Vzz_1e21_V_per_m2": 1.99, "asymmetry": 0.58, "Vzz_axis": "towards a neighbouring Ga", "isotope": "63Cu", "quadrupole_coupling_size_MHz": 10.6, "highest_NQR_line_MHz": 5.58}, "Cu4": {"Vzz_1e21_V_per_m2": -2.26, "asymmetry": 0.81, "Vzz_axis": "at 88° to its shortest bond (to Cu)", "isotope": "63Cu", "quadrupole_coupling_size_MHz": 12.0, "highest_NQR_line_MHz": 6.63}, "Ga1": {"Vzz_1e21_V_per_m2": -4.23, "asymmetry": 0.63, "isotope": "69Ga", "quadrupole_coupling_size_MHz": 17.5, "highest_NQR_line_MHz": 9.3}, "Ga2": {"Vzz_1e21_V_per_m2": -3.49, "asymmetry": 0.16, "isotope": "69Ga", "quadrupole_coupling_size_MHz": 14.4, "highest_NQR_line_MHz": 7.25}}}, "ground_state": {"method": "r²SCAN", "program": "our DFT code", "energy_above_hull_meV_per_atom": 73, "magnetic_order": "none"}, "notes_on_the_results": {"notes": ["By Löwdin's projections, Cu1's d orbitals hold 9.77 electrons, and dxy + dx²−y² − (dxz + dyz)/2 − dz² is −0.01, with z along the axis of Vzz; Cu3's d orbitals hold 9.77 electrons, and dxy + dx²−y² − (dxz + dyz)/2 − dz² is +0.02, with z along the axis of Vzz; Cu4's d orbitals hold 9.78 electrons, and dxy + dx²−y² − (dxz + dyz)/2 − dz² is −0.01, with z along the axis of Vzz. These counts move charge from anions to cations, so they compare only between sites with like neighbours, and to about 0.03 electron. A positive imbalance makes Vzz more positive, but uneven p orbitals, which aren't counted, often outweigh it.", "The gradient at Pd1, Pd2, Pd3, Pd4, Pd5, Pd6, Pd7 and Pd8 is what is left of large parts that cancel. In our repeats of gradients over 0.3 × 10²¹ V/m² that passed our other checks, our DFT code's and VASP's sizes differed by over a quarter at 3 of 36 sites of Pd and 12 of 55 of Pt.", "At Pd1, Pd2, Pd3, Pd4, Pd5, Pd6, Pd7, Pd8, Ga1 and Ga2, a coarser mesh of k-points may change the gradient by up to a quarter, or by 0.04 × 10²¹ V/m² where it is small.", "Where the asymmetry is near 1, Vzz's sign and axis say little."]}, "run_times": {"this_property": ["Our DFT code, r²SCAN single point with electric field gradients, 2 runs (14 atoms): 48 s (504 k-points) and 2.5 min (1,080 k-points) on 16 vCPUs.", "Our DFT code, r²SCAN single point (14 atoms, 504 k-points): 3.2 min on 16 vCPUs (Intel Xeon).", "Together these used 1.8 vCPU-hours."]}}